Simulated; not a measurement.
{"material": "amorphous SiO₂/largely crystalline HfO₂ with an oxide layer of Nd, at 3.6×10¹⁴ cations/cm²", "family": "thinner and thicker dipole layers between amorphous silica and largely crystalline hafnia", "design": {"dopant": "Nd", "codopant": null, "share": 50, "cations": 4}, "added_cations_1e14_per_cm2": {"Nd": 3.63}, "method": "Learned potentials made this structure. NEP89 quenched the two films, and PET-MAD relaxed them, and then, with every mass set to 25 u, melted the middle of the stack at 5000 K, held it at 3200 K for 4.5 ps, cooled it to 1400 K in 9 ps and then to 100 K, and relaxed it. r²SCAN in our DFT code at 500 eV (PAW, Γ point, dipole correction) then relaxed it for up to 12 steps, towards 0.12 eV/Å. Atoms tagged 0 stayed where the potentials put them, and those tagged 2 moved as one body. The undoped stacks' and crystalline oxides' values were calculated beforehand in our DFT code, with the same PAW files. A threshold shift is the vacuum step of a blank, which is the same stack with a layer of HfO₂, less this stack's. The learned potential is poor for open 4f shells, so it melted La in place of Nd, and only the DFT relaxation tells the two apart. There Nd is trivalent, with its 4f electrons held in the core, so their levels are left out of the gap. The blank's layer has as many cations as this one. What HSE06 adds to the blank is taken from a blank with eight. No cell was tested for whether bonds still join the silica to the hafnia.", "check_against_measurements": "At this dose the method failed its check. With La, Al and Y, mean shifts from the blank were 0.165 V off, where predicting no shift gives 0.166, though the three came out in the measured order. From the stack with no layer, which wasn't the check's zero, they were 0.05 V off. The measured values were interpolated or scaled from other doses, and the other elements and quantities are unchecked at this one. No measured shift was compared for Nd.", "limits": "There is no silicon channel, gate metal or fixed charge, and the layer was put at the interface by hand. The potentials have no explicit long-range electrostatics. PET-MAD's energies favour large dipoles more than r²SCAN's do, so it probably exaggerates differences between layers. The slab's free faces can set its gap. The melt's height is fixed by an assumed volume for each oxide, which the added thickness mostly repeats.", "note": "This is one small glass. Its step scatters from glass to glass by 0.6 to 1.2 V, depending on the layer, so only the mean of many is a prediction. A state's shares are as our DFT code divides it among the atoms, and another division would give other shares.", "caution": "Some of these results are doubtful; see the notes after them.", "zero_of_the_shifts": "The blank only adds HfO₂ to HfO₂, which should shift nothing, yet its vacuum step lies 0.21 ± 0.05 V from that of the stack with no layer, for an unknown cause. So the zero of these shifts is unsure by about that much, and those from the blank were mostly more negative than the measured ones.", "threshold_shift_of_all_cells_V": {"mean": -0.3, "standard_error": 0.073, "cells": 127, "mean_from_the_stack_with_no_layer": -0.086}, "r2SCAN": {"vacuum_step_hafnia_less_silica_eV": -2.105, "slab_gap_eV": 3.663, "highest_filled_state_shares": {"O": 0.95, "Si": 0.02, "Hf": 0.02, "Nd": 0.0}, "lowest_empty_state_shares": {"O": 0.41, "Si": 0.0, "Hf": 0.56, "Nd": 0.03}, "threshold_shift_V": 1.344, "largest_force_left_eV_per_angstrom": 0.158, "dopants": {"Nd": {"effective_coordination_number": 5.14, "oxygen_bond_angstrom": 2.409, "share_of_its_oxygens_on_Si": 0.29, "share_of_its_oxygens_on_Hf": 0.81}}, "Si_O_Si_bridges": 43, "oxygens_on_one_Si": 10, "O_O_bonds": 0}, "structure_from_the_learned_potentials": {"cell_angstrom": [10.5, 10.5, 28.0], "elements": "O Si O O O Si Si Si Si O O Si O O Si O O Si O O O Si O O O O O Si Si Si O O O O O Si O Si O Si O O O Si Si O O O Si Si O O Si O Si O O O O O O Si O O Si O O O O O O Si Hf O O Hf O Hf O Hf O O Hf O Hf O O O O O Hf Hf Hf O O Hf O O O Hf O Hf O Hf O O O O Hf Hf Hf Hf O Hf O O O Hf O O O O O Hf O Hf O O O O Hf O O O O Hf O O O O O Hf O O O Nd Nd O Nd O O O Nd O", "tags": "0001011010000111101011011110001101000101110000011001111010000110010101112222112111222211111122212211222211112211122221122121221111122111212222111111111111", "positions_angstrom": [[9.705, 2.914, 5.398], [5.353, 4.503, 6.809], [2.316, 9.972, 5.923], [6.084, 3.646, 10.695], [0.91, 6.389, 7.738], [7.839, 9.388, 15.283], [5.886, 0.03, 11.619], [0.956, 6.766, 6.139], [1.926, 7.204, 11.805], [6.154, 0.969, 8.004], [7.594, 1.298, 5.836], [10.492, 2.656, 8.548], [0.578, 3.699, 7.453], [7.746, 8.66, 10.2], [4.837, 2.635, 10.98], [1.588, 7.226, 10.196], [1.266, 10.399, 10.849], [9.18, 1.547, 6.175], [5.348, 10.084, 10.157], [6.654, 5.392, 6.429], [10.103, 1.632, 12.1], [4.013, 8.876, 13.229], [1.204, 1.643, 8.926], [4.601, 8.222, 17.004], [9.636, 9.523, 12.057], [5.26, 1.48, 12.032], [9.114, 3.888, 12.634], [7.882, 5.614, 7.435], [3.874, 9.891, 6.459], [2.011, 6.292, 8.924], [0.672, 7.11, 12.793], [6.384, 6.272, 10.069], [5.508, 2.968, 6.292], [2.756, 5.787, 12.07], [10.183, 0.298, 5.825], [0.75, 9.684, 6.388], [4.953, 0.424, 5.757], [7.811, 7.093, 9.785], [9.308, 1.839, 7.773], [2.414, 4.46, 11.201], [9.51, 0.07, 9.693], [1.071, 3.838, 11.842], [0.666, 5.363, 5.316], [6.073, 1.426, 6.439], [3.725, 6.947, 6.622], [9.153, 5.271, 6.59], [5.13, 4.514, 8.43], [2.238, 4.817, 9.62], [10.106, 3.183, 11.561], [10.303, 4.247, 6.132], [4.221, 5.457, 6.164], [9.892, 3.246, 9.948], [0.622, 0.14, 9.349], [0.967, 0.204, 13.668], [6.309, 4.738, 9.528], [3.804, 10.355, 8.023], [3.464, 10.11, 14.045], [2.442, 7.147, 5.686], [4.506, 8.368, 6.384], [0.769, 9.697, 8.021], [0.193, 8.203, 5.922], [8.597, 9.866, 10.832], [7.478, 0.312, 11.536], [7.91, 7.113, 8.085], [4.909, 0.551, 8.973], [2.958, 8.407, 12.093], [7.689, 4.542, 8.656], [4.339, 1.92, 9.619], [3.37, 6.848, 8.218], [5.449, 9.342, 12.587], [8.878, 6.44, 10.786], [0.346, 0.144, 12.213], [0.991, 6.534, 22.245], [0.983, 2.532, 20.677], [0.991, 5.057, 20.861], [4.489, 1.28, 22.258], [9.578, 6.706, 18.209], [2.26, 0.754, 15.133], [2.741, 5.384, 22.678], [1.151, 2.33, 18.466], [1.629, 6.322, 17.587], [1.232, 3.721, 17.039], [6.239, 3.944, 21.151], [6.241, 0.132, 22.684], [0.988, 1.277, 22.257], [7.987, 10.311, 20.863], [5.613, 0.955, 18.266], [6.697, 6.423, 17.515], [2.744, 8.781, 18.984], [6.846, 2.742, 15.104], [5.716, 7.286, 15.482], [4.296, 9.856, 18.115], [7.99, 6.533, 22.248], [4.486, 7.781, 20.67], [0.989, 10.312, 20.856], [6.393, 4.5, 16.36], [2.738, 2.574, 22.632], [7.984, 2.534, 20.672], [9.856, 1.331, 18.729], [5.934, 1.271, 16.201], [6.242, 7.823, 22.625], [7.988, 1.282, 22.256], [4.49, 10.308, 20.869], [2.739, 3.942, 21.156], [9.876, 3.839, 19.0], [4.364, 7.566, 14.128], [4.885, 3.067, 16.708], [3.956, 0.437, 16.417], [6.239, 9.195, 21.153], [9.738, 9.198, 21.142], [9.72, 10.451, 17.211], [10.245, 5.073, 17.221], [6.732, 5.609, 14.826], [4.49, 6.528, 22.253], [2.733, 7.826, 22.623], [9.732, 2.578, 22.634], [7.985, 7.783, 20.663], [0.816, 7.96, 18.428], [2.869, 3.871, 19.057], [9.74, 5.388, 22.675], [4.488, 5.057, 20.862], [2.521, 2.605, 14.654], [9.74, 7.829, 22.613], [4.393, 2.575, 18.604], [4.486, 2.53, 20.672], [2.738, 9.194, 21.148], [7.643, 8.001, 14.496], [10.362, 5.076, 15.216], [9.611, 9.129, 19.006], [7.885, 1.329, 17.091], [7.801, 7.813, 18.493], [9.74, 0.134, 22.673], [6.24, 5.382, 22.676], [8.38, 4.015, 16.945], [4.53, 5.636, 16.257], [8.208, 2.665, 18.56], [2.735, 0.132, 22.676], [6.296, 3.637, 18.94], [7.989, 5.061, 20.86], [0.992, 7.783, 20.659], [6.236, 2.574, 22.627], [9.737, 3.946, 21.157], [6.163, 8.946, 19.041], [0.684, 1.248, 16.529], [8.973, 0.024, 15.085], [3.966, 6.435, 18.405], [9.081, 6.371, 13.068], [0.72, 9.156, 16.911], [2.348, 4.693, 15.113], [8.191, 8.945, 16.857], [6.327, 9.982, 15.365], [3.602, 3.452, 11.569], [9.065, 2.551, 14.682], [2.847, 1.211, 18.649]]}, "structure_after_r2SCAN": {"cell_angstrom": [10.5, 10.5, 28.0], "elements": "O Si O O O Si Si Si Si O O Si O O Si O O Si O O O Si O O O O O Si Si Si O O O O O Si O Si O Si O O O Si Si O O O Si Si O O Si O Si O O O O O O Si O O Si O O O O O O Si Hf O O Hf O Hf O Hf O O Hf O Hf O O O O O Hf Hf Hf O O Hf O O O Hf O Hf O Hf O O O O Hf Hf Hf Hf O Hf O O O Hf O O O O O Hf O Hf O O O O Hf O O O O Hf O O O O O Hf O O O Nd Nd O Nd O O O Nd O", "tags": "0001011010000111101011011110001101000101110000011001111010000110010101112222112111222211111122212211222211112211122221122121221111122111212222111111111111", "positions_angstrom": [[9.705, 2.914, 5.398], [5.353, 4.503, 6.809], [2.316, 9.972, 5.923], [6.201, 3.593, 10.656], [0.91, 6.389, 7.738], [8.343, 9.434, 14.856], [5.951, 0.031, 11.594], [0.956, 6.766, 6.139], [1.975, 7.22, 11.765], [6.154, 0.969, 8.004], [7.594, 1.298, 5.836], [10.492, 2.656, 8.548], [0.578, 3.699, 7.453], [7.794, 8.646, 10.216], [4.937, 2.633, 10.987], [1.563, 7.194, 10.184], [1.349, 10.328, 10.764], [9.18, 1.547, 6.175], [5.377, 10.087, 10.15], [6.654, 5.392, 6.429], [10.187, 1.57, 12.079], [4.222, 8.559, 13.088], [1.204, 1.643, 8.926], [5.215, 8.172, 16.577], [9.709, 9.531, 12.022], [5.324, 1.473, 12.05], [9.378, 3.913, 12.549], [7.882, 5.614, 7.435], [3.874, 9.891, 6.459], [2.011, 6.292, 8.924], [0.778, 7.413, 12.764], [6.411, 6.263, 10.081], [5.508, 2.968, 6.292], [2.592, 5.7, 12.124], [10.183, 0.298, 5.825], [0.75, 9.684, 6.388], [4.953, 0.424, 5.757], [7.842, 7.083, 9.778], [9.308, 1.839, 7.773], [2.5, 4.409, 11.143], [9.542, 0.092, 9.685], [1.296, 3.505, 11.674], [0.666, 5.363, 5.316], [6.073, 1.426, 6.439], [3.725, 6.947, 6.622], [9.153, 5.271, 6.59], [5.13, 4.514, 8.43], [2.309, 4.816, 9.591], [10.243, 3.095, 11.478], [10.303, 4.247, 6.132], [4.221, 5.457, 6.164], [9.882, 3.257, 9.92], [0.646, 0.135, 9.324], [1.324, 0.184, 13.458], [6.326, 4.735, 9.523], [3.804, 10.355, 8.023], [3.504, 9.417, 14.2], [2.442, 7.147, 5.686], [4.506, 8.368, 6.384], [0.769, 9.697, 8.021], [0.193, 8.203, 5.922], [8.652, 9.859, 10.819], [7.535, 0.319, 11.501], [7.91, 7.113, 8.085], [4.909, 0.551, 8.973], [3.231, 8.223, 11.865], [7.689, 4.542, 8.656], [4.347, 1.911, 9.665], [3.37, 6.848, 8.218], [5.559, 9.347, 12.577], [8.95, 6.412, 10.71], [0.472, 0.084, 12.141], [1.612, 6.652, 21.744], [1.604, 2.65, 20.176], [1.612, 5.176, 20.36], [5.11, 1.398, 21.756], [10.227, 6.853, 17.654], [2.585, 0.481, 14.991], [3.362, 5.502, 22.176], [1.609, 2.433, 17.992], [2.238, 6.494, 17.133], [1.943, 3.866, 16.647], [6.859, 4.062, 20.65], [6.862, 0.25, 22.183], [1.608, 1.395, 21.756], [8.608, 10.429, 20.362], [6.169, 1.036, 17.818], [7.315, 6.456, 17.067], [3.355, 8.896, 18.497], [7.369, 2.797, 14.738], [6.24, 7.248, 15.046], [5.004, 9.799, 17.656], [8.61, 6.651, 21.747], [5.107, 7.899, 20.169], [1.61, 10.43, 20.355], [6.954, 4.484, 15.961], [3.359, 2.692, 22.13], [8.605, 2.652, 20.17], [10.346, 1.405, 18.377], [6.428, 1.318, 15.755], [6.862, 7.942, 22.124], [8.609, 1.4, 21.754], [5.111, 10.427, 20.367], [3.36, 4.06, 20.654], [10.498, 3.95, 18.503], [4.825, 7.179, 13.717], [5.354, 3.091, 16.223], [4.524, 0.409, 16.033], [6.86, 9.313, 20.652], [10.359, 9.316, 20.64], [10.156, 10.566, 16.834], [10.925, 5.185, 16.723], [7.341, 5.618, 14.432], [5.111, 6.646, 21.751], [3.354, 7.944, 22.121], [10.352, 2.696, 22.132], [8.606, 7.901, 20.162], [1.453, 8.151, 17.911], [3.587, 4.116, 18.589], [10.361, 5.507, 22.174], [5.109, 5.175, 20.361], [3.047, 2.297, 14.4], [10.36, 7.947, 22.111], [4.892, 2.619, 18.102], [5.107, 2.648, 20.171], [3.359, 9.313, 20.646], [8.09, 8.037, 14.096], [11.01, 5.018, 14.767], [10.235, 9.228, 18.514], [8.423, 1.41, 16.671], [8.407, 7.811, 18.008], [10.361, 0.252, 22.172], [6.86, 5.5, 22.175], [9.022, 4.08, 16.467], [5.128, 5.586, 15.894], [8.778, 2.785, 18.083], [3.355, 0.25, 22.175], [6.893, 3.74, 18.385], [8.61, 5.179, 20.359], [1.612, 7.901, 20.158], [6.857, 2.693, 22.125], [10.358, 4.064, 20.655], [6.834, 9.053, 18.547], [0.947, 1.513, 16.109], [9.445, 0.095, 14.69], [4.443, 6.388, 17.938], [9.342, 6.285, 12.935], [1.403, 9.505, 16.455], [3.023, 4.422, 14.65], [8.77, 8.978, 16.404], [6.838, 10.009, 14.997], [3.818, 3.607, 11.597], [9.645, 2.551, 14.481], [3.296, 1.39, 18.155]]}, "notes_on_the_results": {"known_limit": "Where our DFT code holds a lanthanide's 4f shell in the core, it uses pslibrary's PAW files with an added f projector. That projector was set by agreement with VASP, so a repeat in VASP isn't wholly independent. "}, "run_times": ["melt and quench of 2 cells with the learned potential PET-MAD, 64 runs (154 atoms): 2,499 to 5,071 s each on 4 vCPUs (AMD EPYC, Intel Xeon).", "r²SCAN relaxation in our DFT code, 127 runs (154 atoms): 107 to 627 s each on 16 vCPUs (AMD EPYC, Intel Xeon).", "HSE06 single point in our DFT code, 4 runs (154 atoms): 523 to 857 s each on 16 vCPUs (AMD EPYC, Intel Xeon)."]}